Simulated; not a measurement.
{"subject": "Diffusion of Zn in place of Ru, with one Ru vacancy, along the coincidence interface of RuAl(110) with Ti-terminated TiN(111)", "series": ["Vacancies, alone or with a guest, diffusing along the coincidence interface of RuAl(110) with Ti-terminated TiN(111), in which the moving element changes", "Diffusion of Zn in place of Ru, with one Ru vacancy, along interfaces of RuAl (CsCl type), in which the liner or cap changes"], "method": "Plane-wave PAW r²SCAN, at a cutoff of 510 eV, with no spin–orbit coupling, zero-point energy, tunnelling or entropy. The periodic cell has 303 sites and one defect, 8.9 Å from its images. Its size is fixed, as are the atoms at its second interface, 12.9 Å away through the RuAl and 9.5 Å on the other side. The perfect crystal's cell has 128 sites, and meshes that are about as dense. A learned potential proposed the defect's forms and the hops between them, some of several atoms at once, from 4.5 Å into the RuAl, where heights are negative, to 1.0 Å beyond the interface. The guest wasn't tried on the sites of the TiN or inside that, where it may lie lower. An optimiser of ours then relaxed on r²SCAN's forces the forms that might be lowest, and the forms and saddles of the lowest routes, aiming at 0.03 eV/Å, on 3 k-points and with a Gaussian smearing of 0.25 eV. Those runs had no spin. It passed by those of the host's hops that the potential, corrected by the case's DFT results, put about 0.3 eV or more under their route's top. Hops in which atoms pass from site to site in a ring round the cell, or that take an antisite about half its width from the rest of the defect, were left out. Each relaxed hop was traced from end to end, in steps that move no atom by more than about 1 Å, so a short one may have no points but its ends and its top. No frequencies were calculated. Each energy is a single point on 17 k-points, with a search for lower electronic states, extrapolated from a smearing of 0.15 eV. There the program solves a few k-points and interpolates to the rest, and the search's trials take a coarser mesh. The other methods are such single points on r²SCAN's deciding structures, on 17 k-points, scaled to their own volume of RuAl: PBEsol (480 eV, lengths × 0.9975) and RPBE (480 eV, lengths × 1.0131). Lengths, charges and moments are r²SCAN's. A route is a chain of hops that carries Zn on without end, at least partly along the named direction, and its migration barrier is its highest point over that defect's lowest form. A guest and its vacancy or extra atom travel together, within about half the cell's width, so routes on which they part are left out. Of the host's atoms only Ru was sent from site to site, so forms and routes with antisites weren't sought, though any that turned up count. They could raise or lower the barrier. Each migration barrier counts from the lowest state in its own cell, so where the interface binds the mover it can have a higher one than the crystal and still carry more.", "known_errors": "In random cases without a gap, a second search, twice as hard and on another potential, changed the easiest direction's value by 0.03 eV on average (2% of the mean value), and by over 0.1 eV in 4 of 32, and the other direction's by 0.02 eV on average (1% of the mean value), and by over 0.1 eV in 3 of 32. In tests, mostly of metals' grain boundaries, a new search in a cell of about twice the area changed the easiest direction's value by 0.15 eV on average (8% of the mean value), and by over 0.1 eV in 7 of 12, and the other direction's by 0.13 eV on average (6% of the mean value), and by over 0.1 eV in 3 of 11. One ordered boundary or interface at 0 K isn't a real one, which is more disordered and has many routes. ", "lab_check": "This sort missed its lab check, of activation energies along wires' interfaces. Differences between liners or caps were off by 0.39 eV, or 128% of their measured size. Real liners and caps are often amorphous, and ours are crystals.", "clean_interface": {"method": "r²SCAN", "surface_cells_of_wire_and_partner": [13, 21], "angle_between_their_shortest_lattice_vectors_deg": 11.3, "wire_strain_percent": 0, "partner_principal_strains_percent": [1.7, -1.2], "wire_thickness_A": 12.9, "partner_thickness_A": 9.5, "wire_atoms_in_a_full_layer": 26, "wire_atoms_added_at_the_interface": 0, "wires_outer_layers": [{"atoms": 26, "spacing_from_the_partners_first_layer_A": 2.29}], "pairs_across_the_interface": {"Al-N": {"shortest_A": 3.57}, "Al-Ti": {"shortest_A": 2.63, "within_3.37_A": {"pairs_per_nm2": 20.8, "mean_A": 2.97}}, "Ru-N": {"shortest_A": 3.34}, "Ru-Ti": {"shortest_A": 2.37, "within_3.67_A": {"pairs_per_nm2": 28.1, "mean_A": 2.94}}}, "work_of_separation_J_m2": 4.7, "work_of_parting_one_layer_within_the_wire_J_m2": 4.18, "found_by": "learned potentials' searches over translations and the number of the wire's formula units, with the lowest forms relaxed in r²SCAN. The orientation and termination were chosen, and the interface was kept sharp."}, "in_the_perfect_crystal": [{"defect": "Zn in place of Ru, with one Ru vacancy", "searched": {"PET-MAD": {"starts": 20, "forms": 5, "paths": 9}, "r²SCAN": {"forms": 6, "paths": 5}}, "forms": [{"form": "A", "Zn": {"neighbours_A": {"Al": [2.69, 2.69, 2.69, 2.69, 2.69, 2.69, 2.69, 2.69], "Ru": [2.9, 2.9, 2.91, 2.91, 2.91, 2.91]}, "next_atom_beyond_those_A": 4.22, "Voronoi_volume_A3": 14.2, "from_the_nearest_Ru_site_A": 0.0, "Bader_charge_e": -0.32}, "emptiest_Ru_site_before_it_was_emptied": {"neighbours_A": {"Al": [2.58, 2.58, 2.58, 2.58, 2.58, 2.58, 2.58, 2.58], "Ru": [2.98, 2.98, 2.98, 2.98, 2.98, 2.98]}, "next_atom_beyond_those_A": 4.22, "Voronoi_volume_A3": 13.3}, "nearest_atom_to_that_site_now_A": 2.57, "Zn_to_that_A": 5.97, "over_the_lowest_form_eV": {"r²SCAN": 0.0}}, {"form": "B", "Zn": {"neighbours_A": {"Al": [2.65, 2.65, 2.65, 2.65, 2.74, 2.74, 2.74, 2.74], "Ru": [2.83, 2.88, 2.88, 2.88, 2.88]}, "next_atom_beyond_those_A": 4.15, "Voronoi_volume_A3": 14.5, "from_the_nearest_Ru_site_A": 0.1, "Bader_charge_e": -0.42}, "emptiest_Ru_site_before_it_was_emptied": {"neighbours_A": {"Al": [2.58, 2.58, 2.58, 2.58, 2.58, 2.58, 2.58, 2.58], "Ru": [2.98, 2.98, 2.98, 2.98, 2.98, 2.98]}, "next_atom_beyond_those_A": 4.22, "Voronoi_volume_A3": 13.3}, "nearest_atom_to_that_site_now_A": 2.6, "Zn_to_that_A": 3.08, "over_the_lowest_form_eV": {"r²SCAN": 0.0}}, {"form": "C", "Zn": {"neighbours_A": {"Al": [2.69, 2.69, 2.69, 2.69, 2.69, 2.69, 2.7, 2.7], "Ru": [2.89, 2.89, 2.91, 2.91, 2.92, 2.92]}, "next_atom_beyond_those_A": 4.21, "Voronoi_volume_A3": 14.2, "from_the_nearest_Ru_site_A": 0.01, "Bader_charge_e": -0.37}, "emptiest_Ru_site_before_it_was_emptied": {"neighbours_A": {"Al": [2.58, 2.58, 2.58, 2.58, 2.58, 2.58, 2.58, 2.58], "Ru": [2.98, 2.98, 2.98, 2.98, 2.98, 2.98]}, "next_atom_beyond_those_A": 4.22, "Voronoi_volume_A3": 13.3}, "nearest_atom_to_that_site_now_A": 2.55, "Zn_to_that_A": 4.21, "over_the_lowest_form_eV": {"r²SCAN": 0.14}}], "main_hops": [{"hop": 1, "between_forms": ["B", "B"], "atoms_that_move_A": [["Zn", 3.19]], "Zn_at_the_top": {"neighbours_A": {"Al": [2.42, 2.42, 2.42, 2.42]}, "next_atom_beyond_those_A": 3.27, "Voronoi_volume_A3": 18.4, "Bader_charge_e": -0.61}, "top_over_its_two_ends_eV": {"r²SCAN": [1.88, 1.88]}, "top_over_the_lowest_form_eV": {"r²SCAN": 1.88}}, {"hop": 2, "between_forms": ["one that isn't listed", "C"], "atoms_that_move_A": [["Ru", 2.95]], "Ru_at_the_top": {"neighbours_A": {"Al": [2.38, 2.38, 2.38, 2.38]}, "next_atom_beyond_those_A": 3.28, "Voronoi_volume_A3": 17.6, "Bader_charge_e": -1.57}, "top_over_the_lowest_form_eV": {"r²SCAN": 2.21}}, {"hop": 3, "between_forms": ["B", "C"], "atoms_that_move_A": [["Ru", 2.94]], "Ru_at_the_top": {"neighbours_A": {"Al": [2.37, 2.37, 2.39, 2.39]}, "next_atom_beyond_those_A": 3.24, "Voronoi_volume_A3": 17.7, "Bader_charge_e": -1.62}, "top_over_its_two_ends_eV": {"r²SCAN": [2.31, 2.17]}, "top_over_the_lowest_form_eV": {"r²SCAN": 2.31}}], "lowest_route_in_any_direction": {"hops_in_a_repeat": 9, "repeat_A": 2.98, "highest_hop": 3, "migration_barrier_eV": {"r²SCAN": 2.31, "PBEsol": 2.43, "RPBE": 2.17}}}], "at_the_interface": [{"defect": "Zn in place of Ru, with one Ru vacancy", "searched": {"PET-MAD": {"starts": 292, "forms": 264, "paths": 882}, "r²SCAN": {"forms": 58, "paths": 14, "further_tops_looked_at": 22}}, "forms": [{"form": "A", "Zn": {"height_A": -1.03, "neighbours_A": {"Al": [2.6, 2.67, 2.76, 2.76, 2.81, 2.91], "Ru": [2.68, 2.82, 2.83], "Ti": [2.72, 2.83, 2.87]}, "next_atom_beyond_those_A": 3.72, "Voronoi_volume_A3": 15.1, "from_the_nearest_Ru_site_A": 0.17, "Bader_charge_e": -0.66}, "emptiest_Ru_site_before_it_was_emptied": {"height_A": -3.29, "neighbours_A": {"Al": [2.49, 2.55, 2.55, 2.56, 2.59, 2.6, 2.61, 2.61], "Ru": [2.94, 2.95, 2.97, 3.02, 3.03, 3.21]}, "next_atom_beyond_those_A": 4.16, "Voronoi_volume_A3": 13.2}, "nearest_atom_to_that_site_now_A": 2.45, "Zn_to_that_A": 3.27, "over_the_lowest_form_eV": {"r²SCAN": 0.0}}, {"form": "B", "Zn": {"height_A": -1.07, "neighbours_A": {"Al": [2.58, 2.66, 2.73, 2.76, 2.8, 2.88], "Ru": [2.65, 2.81, 2.83], "Ti": [2.76, 2.82, 2.9], "N": [3.37]}, "next_atom_beyond_those_A": 4.07, "Voronoi_volume_A3": 15.0, "from_the_nearest_Ru_site_A": 0.2, "Bader_charge_e": -0.62}, "emptiest_Ru_site_before_it_was_emptied": {"height_A": -3.32, "neighbours_A": {"Al": [2.48, 2.53, 2.55, 2.55, 2.59, 2.59, 2.6, 2.61], "Ru": [2.95, 2.95, 2.96, 3.01, 3.03, 3.18]}, "next_atom_beyond_those_A": 4.14, "Voronoi_volume_A3": 13.1}, "nearest_atom_to_that_site_now_A": 2.42, "Zn_to_that_A": 3.27, "over_the_lowest_form_eV": {"r²SCAN": 0.01}}, {"form": "C", "Zn": {"height_A": -1.13, "neighbours_A": {"Al": [2.63, 2.68, 2.7, 2.73, 2.8, 2.85], "Ru": [2.64, 2.84, 2.87, 3.17], "Ti": [2.77, 2.87, 3.01]}, "next_atom_beyond_those_A": 3.43, "Voronoi_volume_A3": 15.0, "from_the_nearest_Ru_site_A": 0.14}, "emptiest_Ru_site_before_it_was_emptied": {"height_A": -1.14, "neighbours_A": {"Ti": [2.37], "Al": [2.5, 2.54, 2.6, 2.6, 2.67, 2.73], "Ru": [2.85, 2.99, 3.03]}, "next_atom_beyond_those_A": 3.13, "Voronoi_volume_A3": 14.3}, "nearest_atom_to_that_site_now_A": 2.25, "Zn_to_that_A": 4.35, "over_the_lowest_form_eV": {"r²SCAN": 0.03}}, {"form": "D", "Zn": {"height_A": -1.05, "neighbours_A": {"Al": [2.56, 2.7, 2.73, 2.74, 2.77, 2.78], "Ru": [2.7, 2.95, 2.98], "Ti": [2.76, 2.8, 2.92], "N": [3.39]}, "next_atom_beyond_those_A": 3.94, "Voronoi_volume_A3": 15.2, "from_the_nearest_Ru_site_A": 0.21, "Bader_charge_e": -0.68}, "emptiest_Ru_site_before_it_was_emptied": {"height_A": -3.25, "neighbours_A": {"Al": [2.52, 2.54, 2.56, 2.58, 2.58, 2.59, 2.61, 2.61], "Ru": [2.94, 2.98, 2.99, 3.03, 3.03, 3.16]}, "next_atom_beyond_those_A": 4.19, "Voronoi_volume_A3": 13.3}, "nearest_atom_to_that_site_now_A": 2.54, "Zn_to_that_A": 3.13, "over_the_lowest_form_eV": {"r²SCAN": 0.53}}, {"form": "E", "Zn": {"height_A": -1.14, "neighbours_A": {"Al": [2.6, 2.61, 2.64, 2.7, 2.78, 2.83], "Ti": [2.72, 2.83], "Ru": [2.81, 2.98, 2.99, 3.14]}, "next_atom_beyond_those_A": 3.35, "Voronoi_volume_A3": 15.3, "from_the_nearest_Ru_site_A": 0.21, "Bader_charge_e": -0.69}, "emptiest_Ru_site_before_it_was_emptied": {"height_A": -3.27, "neighbours_A": {"Al": [2.49, 2.57, 2.57, 2.58, 2.58, 2.59, 2.59, 2.6], "Ru": [2.92, 2.96, 3.0, 3.01, 3.03, 3.16]}, "next_atom_beyond_those_A": 4.17, "Voronoi_volume_A3": 13.2}, "nearest_atom_to_that_site_now_A": 2.4, "Zn_to_that_A": 4.16, "over_the_lowest_form_eV": {"r²SCAN": 0.62}}, {"form": "F", "Zn": {"height_A": -3.36, "neighbours_A": {"Al": [2.62, 2.65, 2.66, 2.69, 2.7, 2.72, 2.72, 2.73], "Ru": [2.75, 2.85, 2.86, 2.9, 3.19]}, "next_atom_beyond_those_A": 4.11, "Voronoi_volume_A3": 14.5, "from_the_nearest_Ru_site_A": 0.12, "Bader_charge_e": -0.46}, "emptiest_Ru_site_before_it_was_emptied": {"height_A": -0.98, "neighbours_A": {"Al": [2.54, 2.56, 2.61, 2.67, 2.69, 2.69], "Ti": [2.62, 2.65, 3.02], "Ru": [2.94, 3.03, 3.04, 3.16]}, "next_atom_beyond_those_A": 3.37, "Voronoi_volume_A3": 14.2}, "nearest_atom_to_that_site_now_A": 2.47, "Zn_to_that_A": 3.14, "over_the_lowest_form_eV": {"r²SCAN": 0.72}}, {"form": "G", "Zn": {"height_A": -1.08, "neighbours_A": {"Al": [2.58, 2.66, 2.69, 2.76, 2.77, 2.81], "Ti": [2.67, 2.81], "Ru": [2.89, 2.98, 3.05]}, "next_atom_beyond_those_A": 3.29, "Voronoi_volume_A3": 15.7, "from_the_nearest_Ru_site_A": 0.15, "Bader_charge_e": -0.78}, "emptiest_Ru_site_before_it_was_emptied": {"height_A": -3.22, "neighbours_A": {"Al": [2.51, 2.56, 2.58, 2.58, 2.59, 2.6, 2.6, 2.61], "Ru": [2.94, 2.98, 3.0, 3.02, 3.07, 3.08]}, "next_atom_beyond_those_A": 4.19, "Voronoi_volume_A3": 13.3}, "nearest_atom_to_that_site_now_A": 2.52, "Zn_to_that_A": 2.99, "over_the_lowest_form_eV": {"r²SCAN": 0.8}}], "main_hops": [{"hop": 1, "between_forms": ["F", "D"], "atoms_that_move_A": [["Zn", 3.23]], "Zn_at_the_top": {"height_A": -2.22, "neighbours_A": {"Al": [2.39, 2.43, 2.46, 2.47]}, "next_atom_beyond_those_A": 3.09, "Voronoi_volume_A3": 18.8, "Bader_charge_e": -0.58}, "top_over_its_two_ends_eV": {"r²SCAN": [1.85, 2.05]}, "top_over_the_lowest_form_eV": {"r²SCAN": 2.58}}, {"hop": 2, "between_forms": ["E", "G"], "atoms_that_move_A": [["Ru", 2.95]], "Ru_at_the_top": {"height_A": -3.25, "neighbours_A": {"Al": [2.34, 2.36, 2.37, 2.39]}, "next_atom_beyond_those_A": 3.21, "Voronoi_volume_A3": 17.7, "Bader_charge_e": -1.73}, "top_over_its_two_ends_eV": {"r²SCAN": [2.65, 2.47]}, "top_over_the_lowest_form_eV": {"r²SCAN": 3.27}}], "lowest_route_along_[001]": {"hops_in_a_repeat": 25, "repeat_A": {"[001]": 2.98, "[1-10]": 8.44}, "highest_hop": 2, "migration_barrier_eV": {"r²SCAN": 3.27, "PBEsol": 3.2, "RPBE": 2.93}}, "lowest_route_along_[1-10]": {"hops_in_a_repeat": 25, "repeat_A": {"[001]": 2.98, "[1-10]": 8.44}, "highest_hop": 2, "migration_barrier_eV": {"r²SCAN": 3.27, "PBEsol": 3.2, "RPBE": 2.93}}}], "result": {"in the perfect crystal": {"migration_barrier_eV": {"r²SCAN": 2.31, "PBEsol": 2.43, "RPBE": 2.17}}, "along [001]": {"migration_barrier_eV": {"r²SCAN": 3.27, "PBEsol": 3.2, "RPBE": 2.93}}, "along [1-10]": {"migration_barrier_eV": {"r²SCAN": 3.27, "PBEsol": 3.2, "RPBE": 2.93}}, "segregation_energy_eV_negative_if_bound": {"r²SCAN": -0.16, "PBEsol": -0.29, "RPBE": -0.21}, "easiest_top_over_the_lowest_state_in_the_perfect_crystal_eV": {"r²SCAN": 3.1, "PBEsol": 2.91, "RPBE": 2.72}, "easiest_direction_less_the_perfect_crystal_eV": {"r²SCAN": 0.95, "PBEsol": 0.77, "RPBE": 0.76}, "agreement": "The methods agree on the sign. In r²SCAN, PBEsol and RPBE the migration barrier is higher along the interface. They span 0.19 eV, or 20% of the largest.", "with_the_segregation_energy_counted": {"about": "That difference plus the segregation energy is the change in the activation energy of the flux that this defect carries, while it's dilute and in equilibrium with the perfect crystal. A strongly bound one soon fills its sites, and then gains less. Another defect may carry more.", "easiest_direction_less_the_perfect_crystal_eV": {"r²SCAN": 0.79, "PBEsol": 0.48, "RPBE": 0.55}, "agreement": "The methods agree on the sign. In r²SCAN, PBEsol and RPBE that flux has a higher activation energy along the interface. They span 0.31 eV, or 39% of the largest."}, "log10_rates": {"about": "The common logarithm of (kT/h) exp(−E/kT), per second, with that migration barrier as E. The prefactor is assumed, and entropies and correlation are left out, so it may be off by a few powers of ten. It's for a defect that is already there.", "at_100_C": {"easiest direction": {"r²SCAN": -31.3, "PBEsol": -30.3, "RPBE": -26.7, "spread": 4.6}, "perfect crystal": {"r²SCAN": -18.3, "PBEsol": -19.9, "RPBE": -16.4, "spread": 3.5}}, "at_400_C": {"easiest direction": {"r²SCAN": -11.3, "PBEsol": -10.8, "RPBE": -8.8, "spread": 2.5}, "perfect crystal": {"r²SCAN": -4.1, "PBEsol": -5.0, "RPBE": -3.1, "spread": 1.9}}}}, "structures": {"of": "Zn in place of Ru, with one Ru vacancy, at the interface, relaxed in r²SCAN", "cell_A": [[-2.9827, 8.4365, 0.0], [-17.8964, -4.2182, 0.0], [0.049, 0.2962, 22.4024]], "interface_at_z_A": 11.2, "symbols": "Al Al Al Al Al Al Al Al Al Al Al Al Al N N N N N N N N N N N N N N N N N N N N N Ti Ti Ti Ti Ti Ti Ti Ti Ti Ti Ti Ti Ti Ti Ti Ti Ti Ti Ti Ti Ti Ru Ru Ru Ru Ru Ru Ru Ru Ru Ru Ru Ru Ru Al Al Al Al Al Al Al Al Al Al Al Al Al Al Al Al Al Al Al Al Al Al Al Al Al Al Al Al Al Al Al Al Al Al Al Al Al Al Al Al Al Al Al Al Al Al Al Al Al Al Al Al Al Al Al Al Al Al Al Al Al Al Al Al Al Ti Ti Ti Ti Ti Ti Ti Ti Ti Ti Ti Ti Ti Ti Ti Ti Ti Ti Ti Ti Ti N N N N N N N N N N N N N N N N N N N N N Ti Ti Ti Ti Ti Ti Ti Ti Ti Ti Ti Ti Ti Ti Ti Ti Ti Ti Ti Ti Ti N N N N N N N N N N N N N N N N N N N N N Ti Ti Ti Ti Ti Ti Ti Ti Ti Ti Ti Ti Ti Ti Ti Ti Ti Ti Ti Ti Ti Ru Ru Ru Ru Ru Ru Ru Ru Ru Ru Ru Ru Ru Ru Ru Ru Ru Ru Ru Ru Ru Ru Ru Ru Ru Ru Ru Ru Ru Ru Ru Ru Ru Ru Ru Ru Ru Ru Ru Ru Ru Ru Ru Ru Ru Ru Ru Ru Ru Ru Ru Ru Ru Ru Ru Ru Ru Ru Ru Ru Ru Ru Ru Zn", "lowest_form_A": [[4.03, -1.59, 21.94], [6.95, -5.81, 21.9], [7.13, -1.67, 21.92], [10.02, -5.96, 21.93], [10.15, -1.69, 21.92], [10.09, 2.45, 22.09], [13.08, -1.67, 21.99], [12.99, 2.6, 22.22], [15.88, -1.57, 22.02], [15.89, 2.76, 22.1], [18.79, -1.5, 21.97], [0.96, -1.46, 21.97], [3.88, -5.7, 21.92], [9.23, -0.11, 18.36], [12.22, -0.7, 18.42], [15.25, -1.31, 18.45], [4.32, -1.76, 18.39], [7.28, -2.34, 18.38], [10.26, -2.91, 18.4], [13.26, -3.51, 18.44], [16.29, -4.15, 18.46], [17.26, 0.86, 18.39], [2.36, -3.97, 18.36], [5.34, -4.56, 18.34], [8.31, -5.13, 18.35], [11.27, -5.74, 18.42], [11.25, 2.1, 18.47], [14.26, 1.48, 18.45], [18.28, -1.94, 18.45], [3.39, -6.77, 18.4], [6.34, -7.37, 18.36], [6.27, 0.48, 18.34], [16.31, 3.66, 18.43], [1.38, -1.17, 18.41], [7.88, 1.0, 19.54], [10.84, 0.4, 19.61], [13.87, -0.18, 19.61], [3.0, -0.6, 19.55], [5.92, -1.18, 19.51], [8.88, -1.78, 19.5], [11.91, -2.39, 19.59], [14.98, -3.02, 19.61], [15.96, 1.95, 19.55], [18.94, 1.32, 19.56], [4.02, -3.47, 19.6], [6.99, -4.0, 19.59], [9.95, -4.54, 19.56], [12.9, -5.14, 19.56], [12.93, 2.61, 19.59], [16.93, -0.79, 19.58], [20.0, -1.41, 19.52], [5.09, -6.22, 19.53], [7.98, -6.8, 19.52], [18.03, -3.61, 19.62], [17.98, 4.23, 19.57], [2.46, -3.58, 21.7], [2.43, 0.59, 21.65], [5.5, -3.69, 21.69], [5.54, 0.42, 21.64], [8.54, -3.8, 21.67], [8.69, 0.41, 21.73], [11.52, -3.85, 21.67], [11.71, 0.44, 21.82], [14.39, -3.86, 21.79], [14.58, 0.6, 21.77], [17.24, -3.67, 21.85], [17.43, 0.62, 21.72], [20.23, -3.58, 21.75], [3.96, 0.22, 1.48], [6.97, -4.03, 1.5], [7.0, 0.16, 1.5], [9.97, -4.06, 1.52], [10.0, 0.14, 1.6], [12.92, -4.05, 1.61], [12.98, 0.18, 1.66], [15.86, -4.0, 1.68], [15.92, 0.23, 1.62], [18.84, -3.95, 1.63], [18.85, 0.26, 1.54], [3.92, -8.17, 1.53], [3.94, -3.97, 1.51], [6.95, -6.12, 3.64], [6.96, -1.91, 3.65], [9.94, -6.14, 3.67], [9.96, -1.92, 3.7], [9.93, 2.3, 3.76], [12.93, -1.91, 3.77], [12.93, 2.32, 3.83], [15.9, -1.9, 3.78], [15.92, 2.33, 3.81], [18.88, -1.89, 3.74], [0.99, -1.89, 3.72], [3.96, -6.11, 3.68], [3.96, -1.9, 3.66], [6.95, -4.02, 5.68], [6.93, 0.2, 5.7], [9.96, -4.01, 5.76], [9.94, 0.2, 5.77], [12.9, -4.0, 5.85], [12.91, 0.21, 5.84], [15.9, -4.0, 5.87], [15.91, 0.2, 5.86], [18.9, -4.02, 5.85], [18.89, 0.19, 5.8], [1.01, 0.19, 5.78], [3.97, -4.03, 5.71], [3.98, 0.19, 5.72], [6.88, -1.92, 7.84], [9.89, -6.08, 7.8], [9.89, -1.84, 7.9], [9.96, 2.39, 7.9], [12.87, -1.86, 8.0], [12.88, 2.35, 8.01], [15.92, -1.9, 8.02], [15.93, 2.29, 8.0], [18.94, -1.96, 7.98], [1.04, -1.96, 7.97], [4.04, -6.2, 7.9], [3.97, -1.95, 7.89], [7.03, -6.13, 7.83], [6.78, 0.22, 9.94], [9.76, -3.73, 9.86], [9.79, 0.24, 9.94], [12.97, -3.76, 10.03], [12.76, 0.29, 9.99], [15.93, -4.02, 10.02], [15.91, 0.23, 9.96], [19.03, -4.13, 9.99], [18.96, 0.07, 9.95], [1.16, 0.1, 9.94], [4.06, -4.18, 9.83], [4.06, 0.15, 9.88], [6.96, -4.0, 9.71], [12.94, 2.61, 12.33], [15.9, 2.09, 12.32], [18.88, 1.52, 12.35], [8.01, 0.99, 12.31], [11.03, 0.41, 12.42], [14.0, -0.19, 12.39], [16.92, -0.78, 12.36], [19.84, -1.39, 12.34], [2.99, -0.58, 12.33], [6.04, -1.2, 12.31], [9.08, -1.79, 12.3], [12.04, -2.39, 12.39], [14.92, -3.0, 12.39], [17.81, -3.6, 12.38], [17.82, 4.25, 12.4], [3.96, -3.33, 12.37], [6.97, -3.99, 12.33], [10.0, -4.66, 12.4], [13.01, -5.25, 12.42], [4.88, -6.2, 12.29], [7.93, -6.8, 12.29], [12.64, 0.96, 13.54], [15.6, 0.38, 13.53], [18.54, -0.21, 13.51], [7.7, -0.67, 13.49], [10.68, -1.26, 13.55], [13.65, -1.85, 13.58], [16.57, -2.44, 13.55], [19.51, -3.05, 13.51], [2.66, -2.23, 13.52], [5.66, -2.85, 13.47], [8.67, -3.48, 13.44], [11.64, -4.08, 13.52], [14.6, -4.68, 13.57], [14.57, 3.18, 13.57], [17.55, 2.59, 13.56], [3.61, -5.04, 13.49], [6.61, -5.67, 13.45], [9.64, -6.3, 13.48], [9.65, 1.53, 13.5], [1.64, 0.56, 13.46], [4.67, -0.06, 13.46], [11.3, 2.07, 14.73], [14.26, 1.49, 14.72], [17.24, 0.92, 14.72], [6.31, 0.49, 14.67], [9.31, -0.12, 14.72], [12.31, -0.72, 14.76], [15.27, -1.32, 14.76], [18.24, -1.92, 14.72], [1.35, -1.1, 14.7], [4.34, -1.72, 14.68], [7.34, -2.35, 14.65], [10.31, -2.94, 14.7], [13.26, -3.53, 14.76], [16.23, -4.13, 14.77], [16.24, 3.72, 14.75], [2.31, -3.92, 14.7], [5.3, -4.54, 14.67], [8.31, -5.15, 14.67], [11.31, -5.76, 14.71], [3.32, -6.74, 14.68], [6.29, -7.35, 14.64], [10.95, 0.42, 15.98], [13.94, -0.17, 16.0], [16.92, -0.79, 15.98], [5.98, -1.2, 15.91], [8.96, -1.8, 15.93], [11.95, -2.39, 15.98], [14.93, -2.99, 16.01], [17.91, -3.59, 15.99], [18.91, 1.42, 15.96], [4.0, -3.41, 15.93], [6.98, -4.01, 15.91], [9.96, -4.61, 15.94], [12.94, -5.21, 15.98], [12.94, 2.63, 16.01], [15.92, 2.03, 15.99], [19.9, -1.39, 15.96], [5.0, -6.22, 15.92], [7.97, -6.82, 15.91], [7.97, 1.02, 15.93], [17.91, 4.23, 15.96], [3.0, -0.59, 15.93], [9.61, 1.56, 17.23], [12.58, 0.98, 17.26], [15.58, 0.35, 17.24], [4.65, -0.06, 17.16], [7.61, -0.66, 17.15], [10.61, -1.25, 17.19], [13.61, -1.86, 17.24], [16.61, -2.46, 17.27], [17.61, 2.54, 17.21], [2.68, -2.3, 17.2], [5.66, -2.87, 17.19], [8.62, -3.46, 17.18], [11.6, -4.05, 17.22], [14.6, -4.67, 17.24], [14.62, 3.16, 17.25], [18.57, -0.28, 17.21], [3.67, -5.09, 17.17], [6.66, -5.68, 17.15], [9.64, -6.28, 17.17], [19.59, -3.08, 17.23], [1.69, 0.54, 17.19], [2.45, -1.86, 1.56], [5.43, -6.1, 1.53], [5.48, -1.91, 1.54], [8.46, -6.15, 1.52], [8.49, -1.95, 1.55], [11.45, -6.18, 1.6], [11.47, -1.95, 1.6], [11.44, 2.27, 1.73], [14.42, -1.91, 1.65], [14.42, 2.35, 1.74], [17.37, -1.86, 1.64], [17.37, 2.38, 1.64], [2.44, -6.06, 1.59], [2.48, 0.21, 3.63], [5.46, -4.01, 3.61], [5.46, 0.2, 3.6], [8.46, -4.03, 3.62], [8.46, 0.18, 3.67], [11.44, -4.03, 3.69], [11.45, 0.19, 3.72], [14.4, -4.01, 3.75], [14.43, 0.21, 3.75], [17.39, -3.99, 3.76], [17.39, 0.22, 3.71], [20.37, -3.99, 3.7], [2.46, -4.0, 3.65], [5.48, -6.14, 5.76], [5.46, -1.91, 5.76], [8.45, -6.13, 5.74], [8.43, -1.89, 5.78], [11.43, -6.14, 5.83], [11.42, -1.88, 5.86], [11.42, 2.33, 5.87], [14.41, -1.89, 5.9], [14.42, 2.32, 5.9], [17.4, -1.91, 5.88], [17.42, 2.3, 5.87], [2.49, -6.14, 5.82], [2.48, -1.93, 5.8], [5.46, -4.07, 7.79], [5.51, 0.2, 7.86], [8.44, -3.94, 7.79], [11.4, -4.02, 7.99], [11.34, 0.26, 7.95], [14.4, -3.96, 8.0], [14.38, 0.23, 7.98], [17.42, -4.03, 7.99], [17.42, 0.17, 7.95], [20.43, -4.07, 7.94], [2.51, -4.09, 7.88], [2.54, 0.17, 7.88], [5.35, -2.02, 10.13], [8.72, -5.98, 10.11], [8.22, -1.75, 10.08], [11.25, -1.81, 10.17], [11.22, 2.4, 10.23], [14.42, -1.75, 10.28], [14.38, 2.3, 10.22], [17.5, -1.98, 10.27], [17.45, 2.19, 10.22], [2.7, -6.26, 10.18], [2.5, -2.02, 10.2], [5.76, -6.18, 10.08], [11.39, -5.82, 10.17]], "top_of_the_easiest_route_A": [[4.03, -1.59, 21.94], [6.95, -5.81, 21.9], [7.13, -1.67, 21.92], [10.02, -5.96, 21.93], [10.15, -1.69, 21.92], [10.09, 2.45, 22.09], [13.08, -1.67, 21.99], [12.99, 2.6, 22.22], [15.88, -1.57, 22.02], [15.89, 2.76, 22.1], [18.79, -1.5, 21.97], [0.96, -1.46, 21.97], [3.88, -5.7, 21.92], [9.23, -0.11, 18.36], [12.22, -0.7, 18.42], [15.25, -1.31, 18.45], [4.32, -1.76, 18.39], [7.28, -2.34, 18.38], [10.26, -2.91, 18.4], [13.26, -3.51, 18.44], [16.29, -4.15, 18.46], [17.26, 0.86, 18.39], [2.36, -3.97, 18.36], [5.34, -4.56, 18.34], [8.31, -5.13, 18.35], [11.27, -5.74, 18.42], [11.25, 2.1, 18.47], [14.26, 1.48, 18.45], [18.28, -1.94, 18.45], [3.39, -6.77, 18.4], [6.34, -7.37, 18.36], [6.27, 0.48, 18.34], [16.31, 3.66, 18.43], [1.38, -1.17, 18.41], [7.88, 1.0, 19.54], [10.84, 0.4, 19.61], [13.87, -0.18, 19.61], [3.0, -0.6, 19.55], [5.92, -1.18, 19.51], [8.88, -1.78, 19.5], [11.91, -2.39, 19.59], [14.98, -3.02, 19.61], [15.96, 1.95, 19.55], [18.94, 1.32, 19.56], [4.02, -3.47, 19.6], [6.99, -4.0, 19.59], [9.95, -4.54, 19.56], [12.9, -5.14, 19.56], [12.93, 2.61, 19.59], [16.93, -0.79, 19.58], [20.0, -1.41, 19.52], [5.09, -6.22, 19.53], [7.98, -6.8, 19.52], [18.03, -3.61, 19.62], [17.98, 4.23, 19.57], [2.46, -3.58, 21.7], [2.43, 0.59, 21.65], [5.5, -3.69, 21.69], [5.54, 0.42, 21.64], [8.54, -3.8, 21.67], [8.69, 0.41, 21.73], [11.52, -3.85, 21.67], [11.71, 0.44, 21.82], [14.39, -3.86, 21.79], [14.58, 0.6, 21.77], [17.24, -3.67, 21.85], [17.43, 0.62, 21.72], [20.23, -3.58, 21.75], [3.96, 0.22, 1.48], [6.96, -4.03, 1.49], [6.98, 0.16, 1.5], [9.96, -4.06, 1.51], [9.99, 0.15, 1.6], [12.91, -4.04, 1.6], [12.97, 0.19, 1.67], [15.83, -3.99, 1.64], [15.9, 0.24, 1.64], [18.82, -3.94, 1.6], [18.84, 0.26, 1.56], [3.94, -8.17, 1.5], [3.94, -3.97, 1.52], [6.94, -6.12, 3.65], [6.95, -1.91, 3.66], [9.93, -6.13, 3.68], [9.94, -1.91, 3.7], [9.91, 2.31, 3.79], [12.91, -1.9, 3.75], [12.91, 2.32, 3.85], [15.88, -1.88, 3.78], [15.9, 2.33, 3.79], [18.86, -1.88, 3.7], [0.98, -1.9, 3.74], [3.96, -6.1, 3.67], [3.95, -1.9, 3.67], [6.93, -4.01, 5.68], [6.93, 0.22, 5.76], [9.93, -3.99, 5.73], [9.9, 0.24, 5.82], [12.88, -4.0, 5.81], [12.9, 0.24, 5.86], [15.9, -4.0, 5.84], [15.9, 0.19, 5.87], [18.88, -3.99, 5.56], [18.86, 0.23, 5.81], [0.97, 0.2, 5.75], [3.95, -4.01, 5.71], [3.96, 0.21, 5.72], [6.87, -1.87, 7.85], [9.91, -6.08, 7.91], [9.86, -1.84, 7.91], [9.88, 2.35, 8.0], [12.85, -1.88, 7.99], [12.9, 2.33, 8.0], [15.84, -1.91, 7.92], [15.9, 2.05, 8.03], [18.97, -1.69, 7.85], [0.98, -1.95, 7.96], [3.98, -6.16, 7.87], [3.96, -1.89, 7.89], [6.97, -6.11, 7.83], [6.82, 0.28, 9.93], [9.81, -3.85, 9.82], [9.76, 0.28, 9.99], [12.86, -3.89, 9.98], [12.79, 0.25, 10.02], [15.92, -4.07, 9.97], [15.76, 0.19, 10.02], [19.2, -4.31, 10.29], [19.06, 0.12, 9.97], [1.08, 0.09, 9.94], [4.0, -4.17, 9.85], [4.01, 0.2, 9.9], [6.9, -3.99, 9.7], [12.92, 2.61, 12.33], [15.91, 2.08, 12.35], [18.89, 1.5, 12.36], [8.02, 1.0, 12.32], [11.04, 0.4, 12.41], [14.01, -0.19, 12.42], [16.93, -0.75, 12.4], [19.86, -1.39, 12.34], [3.0, -0.59, 12.34], [6.06, -1.2, 12.31], [9.08, -1.78, 12.3], [12.04, -2.38, 12.37], [14.91, -3.03, 12.38], [17.83, -3.62, 12.43], [17.85, 4.24, 12.44], [3.98, -3.32, 12.38], [7.01, -3.99, 12.33], [10.02, -4.68, 12.36], [12.96, -5.29, 12.35], [4.89, -6.21, 12.3], [7.94, -6.8, 12.3], [12.65, 0.95, 13.54], [15.61, 0.38, 13.54], [18.56, -0.21, 13.52], [7.71, -0.68, 13.5], [10.7, -1.27, 13.55], [13.65, -1.86, 13.57], [16.56, -2.44, 13.53], [19.52, -3.05, 13.53], [2.67, -2.24, 13.53], [5.68, -2.86, 13.47], [8.68, -3.48, 13.44], [11.64, -4.08, 13.5], [14.6, -4.69, 13.56], [14.58, 3.18, 13.57], [17.57, 2.58, 13.57], [3.63, -5.04, 13.48], [6.62, -5.67, 13.45], [9.65, -6.31, 13.48], [9.66, 1.53, 13.51], [1.66, 0.56, 13.47], [4.68, -0.07, 13.47], [11.31, 2.08, 14.73], [14.27, 1.49, 14.73], [17.25, 0.9, 14.72], [6.32, 0.48, 14.68], [9.32, -0.13, 14.72], [12.31, -0.72, 14.76], [15.29, -1.33, 14.75], [18.24, -1.92, 14.72], [1.36, -1.11, 14.72], [4.35, -1.73, 14.68], [7.34, -2.36, 14.66], [10.32, -2.94, 14.69], [13.27, -3.54, 14.74], [16.25, -4.12, 14.76], [16.25, 3.71, 14.76], [2.31, -3.92, 14.7], [5.32, -4.54, 14.67], [8.31, -5.15, 14.67], [11.31, -5.76, 14.7], [3.32, -6.74, 14.69], [6.3, -7.35, 14.65], [10.96, 0.42, 15.98], [13.94, -0.18, 16.0], [16.92, -0.79, 15.98], [5.99, -1.2, 15.92], [8.97, -1.8, 15.93], [11.96, -2.4, 15.98], [14.93, -2.99, 16.01], [17.91, -3.59, 16.0], [18.92, 1.42, 15.96], [4.0, -3.41, 15.93], [6.98, -4.01, 15.91], [9.96, -4.61, 15.93], [12.95, -5.21, 15.98], [12.95, 2.63, 16.0], [15.93, 2.03, 15.99], [19.9, -1.4, 15.96], [5.0, -6.22, 15.92], [7.98, -6.82, 15.91], [7.97, 1.02, 15.94], [17.92, 4.23, 15.97], [3.01, -0.59, 15.94], [9.61, 1.56, 17.22], [12.58, 0.98, 17.26], [15.58, 0.35, 17.24], [4.65, -0.06, 17.16], [7.62, -0.66, 17.15], [10.61, -1.26, 17.19], [13.61, -1.86, 17.24], [16.61, -2.46, 17.27], [17.61, 2.54, 17.22], [2.69, -2.3, 17.2], [5.66, -2.87, 17.19], [8.62, -3.46, 17.18], [11.6, -4.05, 17.21], [14.6, -4.67, 17.24], [14.61, 3.16, 17.25], [18.57, -0.28, 17.21], [3.68, -5.09, 17.17], [6.67, -5.68, 17.15], [9.64, -6.28, 17.17], [19.59, -3.08, 17.23], [1.69, 0.54, 17.2], [2.45, -1.86, 1.56], [5.43, -6.09, 1.53], [5.47, -1.91, 1.54], [8.45, -6.15, 1.53], [8.49, -1.94, 1.56], [11.44, -6.18, 1.6], [11.46, -1.94, 1.6], [11.43, 2.27, 1.74], [14.4, -1.9, 1.64], [14.41, 2.35, 1.73], [17.36, -1.85, 1.62], [17.37, 2.38, 1.64], [2.43, -6.06, 1.58], [2.47, 0.22, 3.62], [5.45, -4.0, 3.61], [5.46, 0.2, 3.62], [8.45, -4.02, 3.62], [8.44, 0.19, 3.67], [11.42, -4.03, 3.67], [11.42, 0.2, 3.74], [14.39, -4.01, 3.73], [14.41, 0.23, 3.77], [17.33, -3.99, 3.69], [17.38, 0.23, 3.74], [20.4, -3.99, 3.63], [2.46, -4.0, 3.66], [5.45, -6.14, 5.77], [5.44, -1.9, 5.76], [8.44, -6.11, 5.76], [8.42, -1.88, 5.78], [11.4, -6.1, 5.84], [11.4, -1.87, 5.84], [11.4, 2.35, 5.91], [14.37, -1.9, 5.87], [14.44, 2.37, 5.94], [17.41, -1.94, 5.88], [17.35, 2.35, 5.92], [2.46, -6.15, 5.8], [2.46, -1.89, 5.83], [5.43, -4.03, 7.78], [5.43, 0.23, 7.88], [8.42, -3.96, 7.78], [8.38, 0.24, 7.92], [11.38, -3.96, 7.91], [11.37, 0.25, 7.97], [14.38, -3.99, 7.97], [14.34, 0.18, 7.99], [18.95, -4.02, 7.95], [17.38, 0.12, 8.04], [2.53, -4.01, 7.89], [2.45, 0.19, 7.88], [5.32, -1.99, 10.15], [8.47, -5.97, 10.12], [8.19, -1.84, 10.1], [11.37, -5.98, 10.24], [11.22, -1.82, 10.18], [11.38, 2.38, 10.22], [14.43, -1.89, 10.22], [14.44, 2.36, 10.19], [17.46, 2.04, 10.25], [2.54, -6.32, 10.08], [2.48, -1.96, 10.16], [5.59, -6.16, 10.04], [17.59, -2.03, 10.06]]}, "run_times": ["search for forms and paths on the learned potential PET-MAD (302 atoms): 7,688 s on 16 vCPUs (Intel Xeon 6975P-C).", "r²SCAN relaxations of forms, paths and saddles in the DFT code, 27 runs (302 atoms): 17 to 142 s each on one H100.", "force constants on the learned potential PET-MAD, from which DFT's optimiser starts, 23 runs (302 atoms): 103 to 891 s each on 8 vCPUs (AMD EPYC 9755).", "search for forms and paths on the learned potential PET-MAD, 14 runs (127 to 302 atoms): 2 to 1,094 s each on 8 vCPUs (AMD EPYC, AMD EPYC 9755).", "r²SCAN single point, with a search for lower electronic states, in the DFT code, 15 runs (127 to 302 atoms): 35 to 92 s each on one H100.", "PBEsol stresses of the perfect crystal, for its lattice, in the DFT code (2 atoms): 5 s on 16 vCPUs (AMD EPYC).", "PBEsol single point, with a search for lower electronic states, in the DFT code, 6 runs (127 to 302 atoms): 21 to 45 s each on one H100.", "RPBE stresses of the perfect crystal, for its lattice, in the DFT code (2 atoms): 5 s on 16 vCPUs (AMD EPYC).", "RPBE single point, with a search for lower electronic states, in the DFT code, 6 runs (127 to 302 atoms): 22 to 43 s each on one H100.", "r²SCAN single point, with a search for lower electronic states, in the DFT code (303 atoms): 91 s on one H200.", "PBEsol single point, with a search for lower electronic states, in the DFT code, 2 runs (128 to 303 atoms): 22 to 64 s each on one H200.", "RPBE single point, with a search for lower electronic states, in the DFT code, 2 runs (128 to 303 atoms): 21 to 47 s each on one H200.", "r²SCAN relaxations of forms, paths and saddles in the DFT code, 10 runs (127 atoms): 231 to 820 s each on 8 vCPUs (AMD EPYC 9755).", "r²SCAN single point, with a search for lower electronic states, in the DFT code (128 atoms): 307 s on 16 vCPUs (AMD EPYC)."]}